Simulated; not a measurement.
{"formula": "BiPO4", "space_group": "P2_1/m", "property": "point defect", "of": {"defect": "interstitial O"}, "method": {"name": "DD-RSH-CAM supercell at one k-point, with the atoms held where r²SCAN left them after a search in PBEsol, and corrected for its size", "program": "VASP 6.6.1, with our DFT code for the band gap and the permittivities, and pydefect 0.10.1 for the correction"}, "notes": ["Charges from +2 to −2 were calculated, in a supercell of 48 atoms whose images lie 9.5 Å apart. There, at one mean-value k-point, away from Γ, VASP relaxed 16 defect structures with PBEsol, and then, with r²SCAN, the best at each charge that the defect held. A relaxation stops, often at its first step in the second functional, once it is predicted to gain under 4 meV more in the first or 8 meV in the second, and that gain is counted. One that runs out of steps may have up to 50 meV left. The size correction (after Kumagai and Oba) uses a static permittivity of 9 to 33 by axis.", "Each charge's spin was chosen at a k-point that splits degenerate levels, and in PBEsol unless another came close there, so a higher one may be the true one. Only its likeliest places were calculated, so a lower one may have been missed. Only the nearest neighbours are listed, so longer bonds may be left out.", "In our tests on nine oxides of Zn, Cd or main-group metals, DD-RSH-CAM's gap was always wider than the measured one, by 0.7 eV on average. So this gap may be too wide, and levels may lie nearer one edge or both than is given.", "The remaining notes are on the crystal's structure and ground state.", "With spin–orbit coupling a gap in r²SCAN is usually too narrow, so it needn't be nearer the real one than the gap without."], "caution": "Some of these results are doubtful; see the notes after them.", "values": {"host_band_gap_eV": 6.56, "stable_charges": null, "transition_levels": [{"charges": "+2/+1", "above_valence_band_eV": null, "below_conduction_band_eV": null}, {"charges": "+1/0", "above_valence_band_eV": 1.83, "below_conduction_band_eV": 4.74}, {"charges": "0/-2", "above_valence_band_eV": 3.47, "below_conduction_band_eV": 3.09}]}, "structure": {"cell": {"a": 4.729, "b": 7.105, "c": 4.883, "beta": 96.7}, "sites": [["Bi", "2e", 0.1627, 0.25, 0.1398], ["P", "2e", 0.6933, 0.25, 0.6259], ["O", "2e", 0.3675, 0.25, 0.605], ["O", "2e", 0.7639, 0.25, 0.324], ["O", "4f", 0.1741, 0.5801, 0.2094]], "relaxed_in": "r²SCAN", "starting_structure": "a calculated one from the Materials Project"}, "ground_state": {"method": "r²SCAN", "program": "our DFT code", "energy_above_hull_meV_per_atom": 0, "magnetic_order": "none"}, "notes_on_the_results": {"notes": ["VASP then ran DD-RSH-CAM on five of the defect's structures and on the perfect cell, with the atoms held. Those are the states that were stable in r²SCAN or might become so, and the hybrid hasn't tested any other charge. The valence-band top is the perfect cell's highest level, moved by r²SCAN's step from its k-point to the true top, and the gap of 6.6 eV is DD-RSH-CAM's by our DFT code. These values leave out spin–orbit coupling, which narrows the ground state's gap by 0.65 eV. DD-RSH-CAM's share of exact exchange falls from 100% at short range to 26% at long range, which is the inverse of the crystal's electronic permittivity, and is half way between at 0.4 Å.", "The study in r²SCAN has these doubts. At a charge of +2, but for the move of the valence-band top to HSE06's, holes are bound hardly more deeply than in the perfect crystal, if at all, and may lie on the host. So that charge isn't counted. Whether a charge more positive than +1 is stable isn't known, since that turns on an energy that this method can't give. The hybrid ran only on its structures, so a level beside a charge of +2 isn't settled here either.", "As the Fermi level rises through the gap, the defect's charge seems to go from +2 to +1, then 0, then −2. (+2/+1) isn't settled, and came out 0.13 eV above the valence-band top and 6.43 eV below the conduction-band bottom. (+1/0) lies 1.83 eV above the valence-band top and 4.74 eV below the conduction-band bottom. (0/−2) lies 3.47 eV above the valence-band top and 3.09 eV below the conduction-band bottom. It takes more than one electron at once (negative U), and there the charge −1 lies 0.36 eV higher.", "Counting from the valence-band top, the study from r²SCAN's energies, in HSE06's gap of 5.3 eV, has (+2/+1) at 0.34 eV; (+1/0) at 0.87 eV; (0/−2) at 2.32 eV. That puts (+2/+1) 4.95 eV, (+1/0) 4.42 eV and (0/−2) 2.97 eV below HSE06's conduction-band bottom. Not all of that study's levels are settled.", "At a charge of −2, it has 1 P at 1.64 Å and 1 Bi at 2.31 Å, and one O atom has moved 0.8 Å away from it. At a charge of 0, it has 1 O at 1.48 Å and 1 P at 1.59 Å. At a charge of +1, with one unpaired electron and 69% of the atoms' spin on one O, it has 1 O at 1.36 Å. At a charge of +2, it has 1 O at 1.37 Å.", "At a charge of +1, DD-RSH-CAM leaves a force of 2.2 eV/Å, net of any in the perfect cell, on an atom, so that state might gain up to some tenths of an eV by relaxing.", "That near the valence-band top, and at so high a charge, (+2/+1) may not lie in the gap at all, given the error of the correction for the cell's size.", "The remaining notes are on the crystal's structure and ground state.", "The crystal's relaxation moved far from the starting structure.", "Without spin–orbit coupling, a wide gap in r²SCAN of an oxide of Bi is typically within about 10% of the measured edge of absorption."], "on_the_method": {"known_error": "This sort of defect wasn't checked systematically, but donors' levels deeper than 0.1 eV were 0.4 eV from measured ones on average, and anion vacancies' 0.2 eV."}}, "run_times": {"this_property": ["Our DFT code, r²SCAN DFPT permittivity and Born charges with their ground state (12 atoms, 60 k-points, further k-points of its own for the field's response): 11 s on 16 vCPUs (AMD EPYC).", "Our DFT code, RPA@r²SCAN dielectric matrix at one q-point with its ground state (12 atoms, 4 k-points, 680 empty bands, 150 eV screening cutoff): 14 s on 16 vCPUs (AMD EPYC).", "Our DFT code, DD-RSH-CAM single point (12 atoms, 45 k-points): 36 s on 16 vCPUs (AMD EPYC).", "Our DFT code, DD-RSH-CAM's screened stand-in single point with band energies (12 atoms, 45 k-points, bands at 8 k-points): 72 s on 16 vCPUs (AMD EPYC).", "Our DFT code, r²SCAN single point (12 atoms, 60 k-points): 10 s on 4 vCPUs (Intel Xeon).", "Our DFT code, HSE06 single point with band energies (12 atoms, 45 k-points, bands at 8 k-points): 61 s on 16 vCPUs (AMD EPYC).", "Our DFT code, r²SCAN single point with band energies (12 atoms, 108 k-points, bands at 4 k-points): 9 s on 4 vCPUs (AMD EPYC).", "Our DFT code, r²SCAN DFPT Γ-point phonons, permittivity and Born charges with their ground state (12 atoms, 60 k-points, further k-points of its own for the field's response): 26 s on 16 vCPUs (AMD EPYC).", "pydefect, finite-size charge corrections, 19 runs: 2 to 4 s each on 4 vCPUs (AMD EPYC), summing to 40 s.", "Its runs, timed or not, include those on the perfect crystal, and the semilocal search for the defect's structures."]}}